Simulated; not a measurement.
{"formula": "BaSrBr2F2", "space_group": "P4mm", "property": "electric field gradients and quadrupole couplings", "method": {"name": "r²SCAN", "program": "dft", "known_error": "In our tests on 74 crystals, 83 quadrupole couplings of various elements lay typically 10% from the measured ones, and within 25% four times in five, though small ones can be far off."}, "notes": ["The gradients are for atoms at rest. Vzz is the tensor's principal value of largest size. A coupling is the size of eQVzz/h, for the isotope's tabulated quadrupole moment Q (Stone, IAEA, INDC(NDS)-0833, 2021). A site's number counts its element's sites in the structure's order.", "The remaining notes are on the crystal's structure and ground state.", "The gap of a halide in r²SCAN is typically 25 to 35% too narrow, by our tests."], "structure": {"cell": {"a": 4.376, "c": 7.432}, "sites": [["Ba", "1a", 0, 0, 0], ["Sr", "1b", 0.5, 0.5, 0.3752], ["Br", "1a", 0, 0, 0.5352], ["Br", "1b", 0.5, 0.5, 0.8321], ["F", "2c", 0.5, 0, 0.2012]], "relaxed_in": "r²SCAN", "starting_structure": "a calculated one from the Open Quantum Materials Database"}, "values": {"sites": {"Ba": {"Vzz_1e21_V_per_m2": 1.38, "asymmetry": 0.0, "isotope": "137Ba", "quadrupole_coupling_size_MHz": 7.87, "highest_NQR_line_MHz": 3.93}, "Sr": {"Vzz_1e21_V_per_m2": 3.51, "asymmetry": 0.0, "isotope": "87Sr", "quadrupole_coupling_size_MHz": 25.9, "highest_NQR_line_MHz": 4.31}, "Br1": {"Vzz_1e21_V_per_m2": -4.05, "asymmetry": 0.0, "Vzz_axis": "along c (towards a neighbouring Ba)", "isotope": "79Br", "quadrupole_coupling_size_MHz": 30.2, "highest_NQR_line_MHz": 15.1}, "Br2": {"Vzz_1e21_V_per_m2": 0.3, "asymmetry": 0.0, "Vzz_axis": "along c (towards a neighbouring Sr)", "isotope": "79Br", "quadrupole_coupling_size_MHz": 2.27, "highest_NQR_line_MHz": 1.13}, "F": {"Vzz_1e21_V_per_m2": 1.33, "asymmetry": 0.39}}}, "ground_state": {"method": "r²SCAN", "program": "dft", "energy_above_hull_meV_per_atom": 14, "magnetic_order": "none"}, "notes_on_the_results": {"notes": ["By Löwdin's projections, Br1's p orbital along the axis of Vzz holds 1.82 electrons, and the two across it 1.81 each on average; Br2's p orbital along the axis of Vzz holds 1.81 electrons, and the two across it 1.80 each on average. These counts move charge from anions to cations, so they compare only between sites with like neighbours, and to about 0.03 electron. In our tests an imbalance of under 0.2 electron followed the gradient poorly."]}, "run_times": {"this_property": ["r²SCAN single point with electric field gradients (6 atoms, 294 k-points): 13 s on 4 vCPUs (Intel Xeon).", "r²SCAN single point (6 atoms, 294 k-points): 12 s on 4 vCPUs (Intel Xeon).", "Together these used 1.7 vCPU-minutes."]}}